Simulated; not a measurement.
{"formula": "C17H14ClNO", "space_group": "P2_1", "property": "band gap", "method": {"name": "HSE06, without phonons or spin–orbit coupling, but for the values that name the coupling", "program": "dft", "known_error": "In our tests on crystals of molecules or rare-gas atoms, HSE06's gap was 2 to 4.6 eV narrower than our G₀W₀'s and 3.8 narrower than one measured band gap, though 0.3 above one edge of absorption."}, "notes": ["Coordinates of k are in the reciprocal axes of the conventional cell."], "values": {"band_gap_eV": 4.25, "gap_type": "indirect", "valence_top_at": "zone-boundary point k = (0.5, 0, 0)", "conduction_bottom_at": "Γ", "least_direct_gap_eV": 4.33, "least_direct_gap_at": "zone-boundary point k = (0.5, 0, 0)", "band_gap_with_spin_orbit_eV": 4.25}, "structure": {"cell": {"a": 4.957, "b": 8.751, "c": 16.23, "beta": 94.89}, "sites": [["C", "2a", 0.025, 0.0089, 0.4223], ["C", "2a", 0.0495, 0.9906, 0.8482], ["C", "2a", 0.0486, 0.3946, 0.6344], ["C", "2a", 0.0664, 0.5, 0.0893], ["C", "2a", 0.0901, 0.8331, 0.7233], ["C", "2a", 0.1079, 0.522, 0.5059], ["C", "2a", 0.112, 0.4145, 0.9477], ["C", "2a", 0.1872, 0.9749, 0.7728], ["C", "2a", 0.1944, 0.51, 0.0146], ["C", "2a", 0.2362, 0.4225, 0.8746], ["C", "2a", 0.2602, 0.2951, 0.6205], ["C", "2a", 0.3186, 0.423, 0.4917], ["C", "2a", 0.3421, 0.1679, 0.6782], ["C", "2a", 0.3968, 0.3112, 0.5494], ["C", "2a", 0.4045, 0.6148, 0.006], ["C", "2a", 0.4424, 0.5281, 0.8678], ["C", "2a", 0.4724, 0.1248, 0.0673], ["H", "2a", 0.0523, 0.6393, 0.2948], ["H", "2a", 0.0492, 0.8328, 0.0462], ["H", "2a", 0.0577, 0.8835, 0.3103], ["H", "2a", 0.0475, 0.6099, 0.4611], ["H", "2a", 0.1239, 0.3457, 0.2976], ["H", "2a", 0.116, 0.7307, 0.7613], ["H", "2a", 0.188, 0.0869, 0.4112], ["H", "2a", 0.1747, 0.3466, 0.8237], ["H", "2a", 0.2069, 0.8208, 0.6696], ["H", "2a", 0.3104, 0.2057, 0.0741], ["H", "2a", 0.4057, 0.9665, 0.7891], ["H", "2a", 0.4217, 0.4349, 0.4357], ["H", "2a", 0.473, 0.6879, 0.0575], ["H", "2a", 0.4389, 0.7338, 0.4605], ["O", "2a", 0.425, 0.6153, 0.316], ["N", "2a", 0.1449, 0.1121, 0.7219], ["Cl", "2a", 0.4011, 0.0387, 0.2237]], "relaxed_in": "r²SCAN+rVV10", "starting_structure": "a measured one from the Crystallography Open Database"}, "ground_state": {"method": "r²SCAN+rVV10", "program": "dft", "energy_above_hull_meV_per_atom": 257, "band_gap_eV": 3.51, "magnetic_order": "none"}, "notes_on_the_results": {"notes": ["Spin–orbit coupling doesn't change the gap in r²SCAN on this structure, and so is taken not to change HSE06's."]}, "run_times": {"this_property": ["HSE06 single point with band energies (68 atoms, 8 k-points, bands at 5 k-points): 74 s on 16 vCPUs (Intel Xeon).", "r²SCAN single point, 2 runs (68 atoms): 16 s (16 k-points) and 35 s (60 k-points) on 16 vCPUs (Intel Xeon).", "r²SCAN single point with band energies, 3 runs (68 atoms, 16 k-points): from 36 s (bands at 26 k-points) to 66 s (bands at 55 k-points) on 16 vCPUs, summing to 2.5 min.", "r²SCAN+SOC single point with band energies (68 atoms, 16 k-points, with a search for the band edges over many further k-points): 5.6 min on 16 vCPUs (Intel Xeon).", "Together these used 2.7 vCPU-hours.", "Of these, the runs added for a study of the band edges with spin–orbit coupling (methods run: r²SCAN, r²SCAN+SOC) used 2.4 vCPU-hours.", "A calculation may also rest on runs that weren't added for it."]}}